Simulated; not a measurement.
{"formula": "CaSn2O5", "space_group": "Cmcm", "property": "band gap", "method": {"name": "HSE06, without phonons or spin–orbit coupling, but for the values that name the coupling", "program": "dft", "known_error": "In our tests on 31 oxides and halides of Zn, Cd, Ga, In, Ge, Sn or Sb, HSE06's gap was nearly always narrower than the measured one, by 0.55 eV on average."}, "notes": ["HSE06's band edges were sought on its k-mesh, at points where the ground state's bands lie at or near their edges, and where its own levels pointed to a narrower gap. So a place that symmetry doesn't fix is usually taken from those bands, and is only rough.", "The change that spin–orbit coupling makes to the gap is from HSE06 made self-consistent with it.", "Coordinates of k are in the reciprocal axes of the conventional cell."], "values": {"band_gap_eV": 3.24, "gap_type": "indirect", "valence_top_at": "near k = (0.52, 0, 0)", "conduction_bottom_at": "Γ", "least_direct_gap_eV": 3.3, "least_direct_gap_at": "Γ", "band_gap_with_spin_orbit_eV": 3.24, "least_direct_gap_with_spin_orbit_eV": 3.3}, "structure": {"cell": {"a": 3.946, "b": 10.77, "c": 10.73}, "sites": [["Ca", "4c", 0, 0.1931, 0.25], ["Sn", "8f", 0, 0.1321, 0.5629], ["O", "4c", 0, 0.8034, 0.25], ["O", "8f", 0, 0.0475, 0.1088], ["O", "8f", 0, 0.3068, 0.0524]], "relaxed_in": "r²SCAN", "starting_structure": "a calculated one from the Alexandria database"}, "ground_state": {"method": "r²SCAN", "program": "dft", "energy_above_hull_meV_per_atom": 98, "band_gap_eV": 2.28, "band_gap_with_spin_orbit_eV": 2.28, "magnetic_order": "none"}, "notes_on_the_results": {"notes": ["The remaining notes are on the crystal's structure and ground state.", "Another structure of this formula, one built by analogy in space group P-1, lies 29 meV per atom below the crystal."]}, "run_times": {"this_property": ["HSE06 single point with band energies, 2 runs (16 atoms): 16 s (24 k-points, bands at 1 k-point) and 45 s (81 k-points, bands at 6 k-points) on 16 vCPUs (AMD EPYC).", "HSE06+SOC single point with band energies (16 atoms, 24 k-points, bands at 1 k-point): 1.9 min on 16 vCPUs (AMD EPYC).", "Together these used 46 vCPU-minutes."]}}